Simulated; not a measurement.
{"formula": "Ni2B", "space_group": "I4/mcm", "property": "relaxed structure and ground state", "method": {"name": "vdW-DF-cx", "program": "VASP 6.6.1", "in_general": "The crystal is relaxed with density functional theory in VASP, a plane-wave PAW code, using vdW-DF-cx, a nonlocal van der Waals functional, with spin. DFT starts from a learned potential's guess (PET-MAD or PET-OMat) where that lies near the starting structure, and from the starting structure too where the guess goes far. A few collinear magnetic orders are tried wherever a moment survives, and the relaxation keeps the starting symmetry unless such an order lowers it. All this is at 0 K, for perfectly ordered crystals, without zero-point energy, spin–orbit coupling or a Hubbard U. VASP gives the energies, forces and stresses, and our own optimiser moves the atoms and the cell, with the stress corrected for the finite cutoff."}, "values": {"volume_Å3_per_atom": 8.59, "density_g_per_cm3": 8.26, "formation_energy_eV_per_atom": -0.324, "band_gap_eV": 0.0, "magnetic_order": "none"}, "structure": {"cell": {"a": 4.937, "c": 4.229}, "sites": [["Ni", "8h", 0.1687, 0.6687, 0], ["B", "4a", 0, 0, 0.25]], "relaxed_in": "vdW-DF-cx", "starting_structure": "a measured one from the Crystallography Open Database", "before_relaxation": {"space_group": "I4/mcm", "cell": {"a": 4.991, "c": 4.247}, "sites": [["Ni", "8h", 0.1677, 0.6677, 0], ["B", "4a", 0, 0, 0.25]]}}, "measured": ["Measured at an unlisted temperature: a = 4.991 Å and c = 4.247 Å (Havinga et al., Journal of the Less Common Metals, 1972; COD 1511265). The relaxed volume is 2.6% smaller. In the measured cell, the relaxed fractional coordinates put every atom within 0.01 Å of its measured place."], "notes_on_the_results": {"notes": ["Relaxed Ni₂B: space group I4/mcm, 6 atoms in the primitive cell, 8.59 Å³ per atom, 8.26 g/cm³", "Neighbours: Ni has 4 B at 2.12 Å and 11 Ni at 2.36 to 2.69 Å. B has 2 B at 2.11 Å and 8 Ni at 2.12 Å.", "Formation energy: −0.324 eV per atom, from ferromagnetic fcc Ni (space group Fm-3m) and α-rhombohedral B (space group R-3m).", "Magnetism: no moments. No lower state came from starting with parallel spins.", "Band gap (vdW-DF-cx): none, so it is a metal. The density of states at the Fermi level, averaged over about 0.1 eV, is 0.60 per eV per atom."]}, "run_times": {"this_calculation": ["VASP, vdW-DF-cx single point, 5 runs (6 atoms): from 25 s (8×8×8 k-mesh, light settings) to 47 s (8×8×8 k-mesh, spin-polarised, light settings) on 16 vCPUs, summing to 3.2 min.", "The learned potential PET-OMat, finite-difference Hessian to precondition DFT's relaxation, 2 runs (6 atoms): 10 to 11 s each on 4 vCPUs (AMD EPYC).", "VASP, vdW-DF-cx relaxation, 2 runs (6 atoms, 3 steps): 76 s (360 k-points) and 2.3 min (864 k-points) on 16 vCPUs.", "VASP, vdW-DF-cx single point with band energies (6 atoms, 864 k-points, bands at 216 k-points): 84 s on 16 vCPUs (AMD EPYC).", "Together these used 2.2 vCPU-hours."]}}